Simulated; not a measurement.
{"series": "on bare GaAs(110): HY dissociates at a bond to H", "what_changes": "the molecule HY", "about": "These values are gathered from the members' own records, and the series may have further members that aren't given here. A pair of members is compared in the methods that have both. The methods disagree on it if two put it in opposite orders, each by more than any stated margin, and it's otherwise too close to tell if one is within that margin. Signs are counted likewise. A percentage is null where the mean size is within the margin. Agreement between methods doesn't show that they're right.", "quantities": [{"quantity": "the barrier from the lowest earlier minimum on the surface to the saddle, in eV"}, {"quantity": "the largest rise on the whole way from the reactants to the products, any desorption included, in eV"}, {"quantity": "the saddle's energy from the gas, in eV"}, {"quantity": "the adsorption energy, in eV", "methods_and_checks": ["Plane-wave PAW DFT on slabs in the DFT code, with no zero-point terms. A learned potential proposed the structures, r²SCAN+rVV10 converged them, and any other method is a single point on those. This sort of step missed our check against measurements. Against 2 measured activation energies of water's and methanol's sticking on Si(001), with zero-point terms added, r²SCAN+rVV10 was off by 0.45 eV on average (123% of their mean size), and too low in each. On the same structures the error was 0.27 eV (74%) in HSE06-D3(BJ), 0.33 eV (92%) in rev-vdW-DF2, 0.15 eV (40%) in RPBE. An apparent activation energy of sticking is only a rough measure of the saddle's energy from the gas. No precursor was checked. RPBE has no dispersion term, so can put a state that dispersion binds, as it does a large adsorbed molecule, far too high. The methods' agreement is therefore also counted without it."], "members": [{"member": "H₂", "r²SCAN+rVV10": -0.08, "HSE06-D3(BJ)": -0.11, "rev-vdW-DF2": -0.05, "RPBE": 0.07, "ωB97M-V": -0.12}, {"member": "H₂O", "r²SCAN+rVV10": -0.97, "HSE06-D3(BJ)": -0.92, "rev-vdW-DF2": -0.8, "RPBE": -0.42, "ωB97M-V": -0.93}, {"member": "H₂S", "r²SCAN+rVV10": -0.86, "HSE06-D3(BJ)": -0.96, "rev-vdW-DF2": -0.74, "RPBE": -0.24, "ωB97M-V": -0.76}, {"member": "MeOH", "r²SCAN+rVV10": -1.02, "HSE06-D3(BJ)": -0.99, "rev-vdW-DF2": -0.83, "RPBE": -0.31, "ωB97M-V": -1.03}, {"member": "NH₃", "r²SCAN+rVV10": -1.34, "HSE06-D3(BJ)": -1.35, "rev-vdW-DF2": -1.14, "RPBE": -0.71, "ωB97M-V": -1.33}, {"member": "N₂H₄", "r²SCAN+rVV10": -1.46, "HSE06-D3(BJ)": -1.44, "rev-vdW-DF2": -1.23, "RPBE": -0.7, "ωB97M-V": -1.41}], "agreement": {"margin": 0.03, "all methods but RPBE": {"on_each_member's_sign": {"agree": 6, "disagree": 0}, "on_each_pair's_order": {"agree": 12, "disagree": 1, "too_close_to_tell": 2}}, "all methods": {"on_each_member's_sign": {"agree": 5, "disagree": 1}, "on_each_pair's_order": {"agree": 11, "disagree": 2, "too_close_to_tell": 2}}, "HSE06-D3(BJ) against r²SCAN+rVV10": {"on_each_member's_sign": {"agree": 6, "disagree": 0}, "on_each_pair's_order": {"agree": 13, "disagree": 1, "too_close_to_tell": 1}, "mean_difference": -0.00667, "mean_absolute_difference_as_percent_of_the_mean_size": 4.2, "mean_absolute_difference_in_changes_between_members_as_percent_of_their_mean_size": 11.4}, "rev-vdW-DF2 against r²SCAN+rVV10": {"on_each_member's_sign": {"agree": 6, "disagree": 0}, "on_each_pair's_order": {"agree": 14, "disagree": 0, "too_close_to_tell": 1}, "mean_difference": 0.157, "mean_absolute_difference_as_percent_of_the_mean_size": 16.4, "mean_absolute_difference_in_changes_between_members_as_percent_of_their_mean_size": 15.0}, "ωB97M-V against r²SCAN+rVV10": {"on_each_member's_sign": {"agree": 6, "disagree": 0}, "on_each_pair's_order": {"agree": 15, "disagree": 0}, "mean_difference": 0.025, "mean_absolute_difference_as_percent_of_the_mean_size": 4.4, "mean_absolute_difference_in_changes_between_members_as_percent_of_their_mean_size": 10.8}, "RPBE against r²SCAN+rVV10": {"on_each_member's_sign": {"agree": 5, "disagree": 1}, "on_each_pair's_order": {"agree": 13, "disagree": 1, "too_close_to_tell": 1}, "mean_difference": 0.57, "mean_absolute_difference_as_percent_of_the_mean_size": 59.7, "mean_absolute_difference_in_changes_between_members_as_percent_of_their_mean_size": 42.2}}}, {"quantity": "the reaction energy, in eV", "methods_and_checks": ["Plane-wave PAW DFT on slabs in the DFT code, with no zero-point terms. A learned potential proposed the structures, r²SCAN+rVV10 converged them, and any other method is a single point on those. This sort of step missed our check against measurements. Against 2 measured activation energies of water's and methanol's sticking on Si(001), with zero-point terms added, r²SCAN+rVV10 was off by 0.45 eV on average (123% of their mean size), and too low in each. On the same structures the error was 0.27 eV (74%) in HSE06-D3(BJ), 0.33 eV (92%) in rev-vdW-DF2, 0.15 eV (40%) in RPBE. An apparent activation energy of sticking is only a rough measure of the saddle's energy from the gas. No precursor was checked. RPBE has no dispersion term, so can put a state that dispersion binds, as it does a large adsorbed molecule, far too high. The methods' agreement is therefore also counted without it."], "members": [{"member": "H₂", "r²SCAN+rVV10": -0.17, "HSE06-D3(BJ)": -0.22, "rev-vdW-DF2": 0.0, "RPBE": 0.18, "ωB97M-V": -0.23}, {"member": "H₂O", "r²SCAN+rVV10": -0.54, "HSE06-D3(BJ)": -0.45, "rev-vdW-DF2": -0.35, "RPBE": 0.0, "ωB97M-V": -0.5}, {"member": "H₂S", "r²SCAN+rVV10": -0.95, "HSE06-D3(BJ)": -1.05, "rev-vdW-DF2": -0.77, "RPBE": -0.32, "ωB97M-V": -0.94}, {"member": "MeOH", "r²SCAN+rVV10": -0.56, "HSE06-D3(BJ)": -0.48, "rev-vdW-DF2": -0.39, "RPBE": 0.1, "ωB97M-V": -0.53}, {"member": "NH₃", "r²SCAN+rVV10": -0.21, "HSE06-D3(BJ)": -0.19, "rev-vdW-DF2": -0.04, "RPBE": 0.36, "ωB97M-V": -0.21}, {"member": "N₂H₄", "r²SCAN+rVV10": -0.74, "HSE06-D3(BJ)": -0.67, "rev-vdW-DF2": -0.53, "RPBE": 0.19, "ωB97M-V": -0.66}], "agreement": {"margin": 0.03, "all methods but RPBE": {"on_each_member's_sign": {"agree": 5, "disagree": 0, "too_close_to_tell": 1}, "on_each_pair's_order": {"agree": 13, "disagree": 0, "too_close_to_tell": 2}}, "all methods": {"on_each_member's_sign": {"agree": 1, "disagree": 4, "too_close_to_tell": 1}, "on_each_pair's_order": {"agree": 10, "disagree": 4, "too_close_to_tell": 1}}, "HSE06-D3(BJ) against r²SCAN+rVV10": {"on_each_member's_sign": {"agree": 6, "disagree": 0}, "on_each_pair's_order": {"agree": 13, "disagree": 0, "too_close_to_tell": 2}, "mean_difference": 0.0183, "mean_absolute_difference_as_percent_of_the_mean_size": 12.9, "mean_absolute_difference_in_changes_between_members_as_percent_of_their_mean_size": 25.2}, "rev-vdW-DF2 against r²SCAN+rVV10": {"on_each_member's_sign": {"agree": 5, "disagree": 0, "too_close_to_tell": 1}, "on_each_pair's_order": {"agree": 14, "disagree": 0, "too_close_to_tell": 1}, "mean_difference": 0.182, "mean_absolute_difference_as_percent_of_the_mean_size": 34.4, "mean_absolute_difference_in_changes_between_members_as_percent_of_their_mean_size": 4.9}, "ωB97M-V against r²SCAN+rVV10": {"on_each_member's_sign": {"agree": 6, "disagree": 0}, "on_each_pair's_order": {"agree": 13, "disagree": 0, "too_close_to_tell": 2}, "mean_difference": 0.0167, "mean_absolute_difference_as_percent_of_the_mean_size": 6.9, "mean_absolute_difference_in_changes_between_members_as_percent_of_their_mean_size": 15.2}, "RPBE against r²SCAN+rVV10": {"on_each_member's_sign": {"agree": 1, "disagree": 4, "too_close_to_tell": 1}, "on_each_pair's_order": {"agree": 10, "disagree": 3, "too_close_to_tell": 2}, "mean_difference": 0.613, "mean_absolute_difference_as_percent_of_the_mean_size": 116.1, "mean_absolute_difference_in_changes_between_members_as_percent_of_their_mean_size": 60.3}}}]}